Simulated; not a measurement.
{"formula": "CsMgPS4", "space_group": "P2_1/m", "property": "orbital make-up of the electronic states", "method": {"name": "r²SCAN+rVV10, with Löwdin's projections of the states", "program": "our DFT code", "known_error": "In our tests on 61 crystals, our DFT code and VASP agreed within 0.05 eV on a centre and 1 point on a share nine times in ten, but another choice of orbitals often changes a share by 10 to 60% of itself, and typically moves a centre by 0.1 eV, or by 0.3 for an early metal's d and 0.7 for a metal's p."}, "notes": ["Our DFT code projects the states on free atoms' orbitals, made orthogonal by Löwdin's method, and our own script averages over energy, so counts and shares are approximate.", "A shell's centre is the mean energy of the middle 80% of its filled states, over all its element's atoms, and its marks are the means around their 10% and 90% points. Its count includes its share of the bonds, so a formally empty shell has one too.", "Energies are from the valence-band top, and states are counted down to −17 eV. A shell may have gaps between its marks, so its centre is a mean and needn't be a level. Weight in a distant band can pull a mark far out, and the centre too.", "The shares of the highest filled and the lowest empty state are means over any states that are degenerate with them. Those within 0.3 eV can differ, since a flatter band nearby can outweigh that state.", "The empty d shell of Cs isn't projected on, so the other atoms' shares take in part of that weight.", "These states are calculated without spin–orbit coupling, which would split Cs 5p.", "The remaining notes are on the crystal's structure and ground state.", "The gap in r²SCAN+rVV10 is typically 20 to 30% too narrow, by our tests."], "caution": "Some of these results are doubtful; see the notes after them.", "structure": {"cell": {"a": 6.054, "b": 6.691, "c": 9.142, "beta": 108.89}, "sites": [["Cs", "2e", 0.2391, 0.25, 0.4372], ["Mg", "2e", 0.2717, 0.25, 0.9546], ["P", "2e", 0.7096, 0.25, 0.8426], ["S", "2e", 0.8994, 0.25, 0.6953], ["S", "2e", 0.9353, 0.25, 0.0612], ["S", "4f", 0.4878, 0.0083, 0.8094]], "relaxed_in": "r²SCAN+rVV10", "starting_structure": "a calculated one from the Alexandria database"}, "values": {"filled_shells": {"Cs 5p": {"electrons_per_atom": 6.0, "centre_eV": -7.75, "lower_mark_eV": -8.1, "upper_mark_eV": -7.2}, "P 3p": {"electrons_per_atom": 2.8, "centre_eV": null, "lower_mark_eV": null, "upper_mark_eV": -4.3}, "S 3p": {"electrons_per_atom": 4.8, "centre_eV": -2.18, "lower_mark_eV": -5.6, "upper_mark_eV": -0.5}}, "shares_within_0.3_eV_of_the_valence_band_top_percent": {"S 3p": 98, "the rest": 2}, "shares_within_0.3_eV_of_the_conduction_band_bottom_percent": {"S 3p": 44, "P 3p": 4, "the rest": 52}, "shares_of_the_highest_filled_state_percent": {"S 3p": 98, "the rest": 2}, "shares_of_the_lowest_empty_state_percent": {"S 3p": 40, "P 3p": 3, "the rest": 57}}, "ground_state": {"method": "r²SCAN+rVV10", "program": "our DFT code", "energy_above_hull_meV_per_atom": 18, "magnetic_order": "none"}, "notes_on_the_results": {"notes": ["Part of P 3p lies far down, among the s bands, which pull its lower mark down to −12.8 eV, and can pull its centre too, which comes out at −7.70 eV, so neither is given as a value.", "The highest energy at which Cs 5p holds most of the states is −7.37 eV, with no empty range between that and the next filled states.", "The rest of the states lies in shells that aren't named, such as most elements' outer s, or in no orbital, as between the atoms. At the conduction-band bottom it is so large that the named shells are a poor description. Most metals' empty p shells aren't projected on, so their neighbours' counts and shares take in part of that weight."]}, "run_times": {"this_property": ["Our DFT code, r²SCAN+rVV10 single point with density of states (14 atoms, 60 k-points, 630-point k-mesh for the density of states): 33 s on 16 vCPUs (Intel Xeon)."]}}